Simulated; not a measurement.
{"formula": "V14WFe", "space_group": "Cmmm", "property": "magnetocrystalline anisotropy and orbital moments", "method": {"name": "r²SCAN with spin–orbit coupling, in the projected form, by second variation, summed by tetrahedra, without the spins' canting", "program": "dft", "known_error": "On 20 ferromagnetic metals in our tests, given their measured structures and orders, it had the measured easy direction for 16 and the anisotropy constant within a factor of two for 10, but another order can reverse its sign. r²SCAN has no unique form for spins that can tilt. On 60 random magnets with small cells, in the DFT code but with smearing, older PAW data and coarser k-meshes, the spin–orbit part in its multicollinear form, which we trust less, differed from the projected form's by a median of 21%, and had the other sign for 6."}, "notes": ["With so heavy an element, second variation can be a third off a self-consistent result.", "The anisotropy is for 0 K, and includes the dipolar energy. We haven't tested the orbital moments against measurements.", "The remaining notes are on the crystal's structure and ground state.", "r²SCAN can give a metal moments that are too large, or that the real one lacks, and can choose the wrong order."], "values": {"anisotropy_constant_MJ_per_m3": 0.24, "anisotropy_energy_meV_per_magnetic_atom": 0.079, "easy_axis": "a", "hard_axis": "c", "direction_is_clear_of_the_k_point_error": true, "spin_magnetisation_T": 0.11, "orbital_moments_μB": {"spins along a": {"V1": -0.005, "V2": -0.013, "V3": -0.002, "V4": -0.022, "V5": -0.004, "V6": -0.01, "W": -0.007, "Fe": 0.035}, "spins along b": {"V1": -0.008, "V2": -0.017, "V3": -0.004, "V4": -0.013, "V5": -0.004, "V6": -0.018, "W": -0.008, "Fe": 0.041}}}, "structure": {"cell": {"a": 5.965, "b": 8.486, "c": 8.391}, "sites": [["V", "2a", 0, 0, 0], ["V", "2b", 0.5, 0, 0], ["V", "4e", 0.25, 0.25, 0], ["V", "4f", 0.25, 0.25, 0.5], ["V", "8n", 0, 0.2504, 0.245], ["V", "8o", 0.2469, 0, 0.2503], ["W", "2c", 0.5, 0, 0.5], ["Fe", "2d", 0, 0, 0.5]], "relaxed_in": "r²SCAN", "starting_structure": "a calculated one from the Alexandria database"}, "ground_state": {"method": "r²SCAN", "program": "dft", "energy_above_hull_meV_per_atom": null, "magnetic_order": "ferrimagnetic"}, "notes_on_the_results": {"notes": ["In the calculated order, spins are opposed in all of the Fe–V4 pairs at 2.59 Å and in none of the V4–V4 pairs at 2.98 Å. An element's sites are numbered as they come in the structure. The real crystal's pattern can be another.", "Spin–orbit coupling is added to the collinear state by second variation. In r²SCAN the spin moments within atomic spheres are V2 0.56, V3 −0.15, V4 0.70, V5 0.04, V6 0.35, W −0.15, Fe −1.77 μB. The magnetic atoms are taken to be those of V2, V4 and Fe.", "The easiest direction is a. Spins along b cost 0.079 meV per magnetic atom more, and along c, the hardest, 0.082. The barrier between the first two is K = 0.237 MJ/m³, to within about 0.058 from the k-points and how they are summed.", "In meV per magnetic atom, the energy along b less that along a is made of +0.074 from spin–orbit coupling in second variation with smearing, +0.000 from removing the smearing and +0.005 from the dipolar fields between the atoms (without a sample's shape). Half the change in each element's spin–orbit energy is V +0.002, W +0.044, Fe +0.012. That splits what two elements cause together equally between them, and would add up to the first part if second order were exact.", "Orbital moments are means over a site's atoms, projected on orthogonalised (Löwdin) atomic orbitals, in second variation, and positive where parallel to the atom's spin.", "The anisotropy field 2|K|/M would be 5.3 T and the hardness 4.85, but no field, magnetic hardness or energy product is given as a value where μ₀M is under 0.2 T.", "The dipolar part is summed over the spin density of the run without spin–orbit coupling. It leaves out each atom's field on itself, taking an atom to be all the points that lie nearest to it.", "In its projected form, r²SCAN sees the spin density only along the direction that is being tested, so a tilt of the spins away from that direction has no exchange field. Symmetry lets the spins cant when they lie along some of these directions. The projected form leaves out the energy of that canting, which can exceed the whole anisotropy, and reverse its sign.", "The finest k-mesh has 1,960 points. The directions' energies are summed on it by tetrahedra, which have no smearing but converge more slowly with the k-mesh. The density, the spin and orbital moments and the elements' shares have a Gaussian smearing of 0.1 eV. The PAW data and the cutoff, of 561 eV, are the defaults of the DFT code.", "The remaining notes are on the crystal's structure and ground state.", "The energy above the hull isn't given."]}, "run_times": {"this_property": ["r²SCAN single point (16 atoms, 245 k-points, spin-polarised): 2.5 min on 8 vCPUs (Intel Xeon).", "NumPy and SciPy, dipolar sum over the spin density: 10 s on 8 vCPUs (Intel Xeon).", "r²SCAN single point with force-theorem magnetic anisotropy, continued from the converged state (16 atoms, 245 k-points, 1,960-point k-mesh for the non-self-consistent bands, spin-polarised): 33 min on 8 vCPUs (Intel Xeon).", "Together these used 4.7 vCPU-hours."]}}